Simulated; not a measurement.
{"formula": "V5Mo3", "space_group": "P4/mmm", "property": "electric field gradients and quadrupole couplings", "method": {"name": "r²SCAN", "program": "dft", "known_error": "In our tests on 74 crystals, 83 quadrupole couplings of various elements lay typically 10% from the measured ones, and within 25% four times in five, though small ones can be far off."}, "notes": ["The gradients are for atoms at rest. Vzz is the tensor's principal value of largest size. A coupling is the size of eQVzz/h, for the isotope's tabulated quadrupole moment Q (Stone, IAEA, INDC(NDS)-0833, 2021). A site's number counts its element's sites in the structure's order."], "caution": "Some of these results are doubtful; see the notes after them.", "values": {"sites": {"V1": {"Vzz_1e21_V_per_m2": -0.46, "asymmetry": 0.0, "Vzz_axis": "along c", "isotope": "51V", "quadrupole_coupling_size_MHz": 0.573, "highest_NQR_line_MHz": 0.123}, "V2": {"Vzz_1e21_V_per_m2": 0.07, "asymmetry": 0.0, "Vzz_axis": "along c", "isotope": "51V", "quadrupole_coupling_size_MHz": 0.089, "highest_NQR_line_MHz": 0.019}, "V3": {"Vzz_1e21_V_per_m2": -0.26, "asymmetry": 0.0, "Vzz_axis": "along c", "isotope": "51V", "quadrupole_coupling_size_MHz": 0.326, "highest_NQR_line_MHz": 0.07}, "Mo1": {"Vzz_1e21_V_per_m2": -0.73, "asymmetry": 0.0, "isotope": "95Mo", "quadrupole_coupling_size_MHz": 0.386, "highest_NQR_line_MHz": 0.116}, "Mo2": {"Vzz_1e21_V_per_m2": null}}}, "structure": {"cell": {"a": 3.045, "c": 12.1}, "sites": [["V", "1a", 0, 0, 0], ["V", "2g", 0, 0, 0.2502], ["V", "2h", 0.5, 0.5, 0.3759], ["Mo", "1b", 0, 0, 0.5], ["Mo", "2h", 0.5, 0.5, 0.1272]], "relaxed_in": "r²SCAN", "starting_structure": "a calculated one from the Open Quantum Materials Database"}, "ground_state": {"method": "r²SCAN", "program": "dft", "energy_above_hull_meV_per_atom": 12, "magnetic_order": "none"}, "notes_on_the_results": {"notes": ["In 10²¹ V/m², Vzz comes out as +0.09 (asymmetry 0.00) at Mo2. That isn't given as a value, since it changes much with the k-points.", "At V1, a coarser mesh of k-points changes the gradient by 6%.", "At V2, a coarser mesh of k-points changes the gradient by 22%.", "At V3, a coarser mesh of k-points changes the gradient by 8%.", "By Löwdin's projections, V1's d orbitals hold 3.92 electrons, and dxy + dx²−y² − (dxz + dyz)/2 − dz² is −0.01, with z along the axis of Vzz; V2's d orbitals hold 3.96 electrons, and dxy + dx²−y² − (dxz + dyz)/2 − dz² is −0.01, with z along the axis of Vzz; V3's d orbitals hold 3.96 electrons, and dxy + dx²−y² − (dxz + dyz)/2 − dz² is −0.02, with z along the axis of Vzz. These counts move charge from anions to cations, so they compare only between sites with like neighbours, and to about 0.03 electron. A positive imbalance makes Vzz more positive, but uneven p orbitals, which aren't counted, often outweigh it.", "At Mo1, a coarser mesh of k-points may change the gradient by up to a quarter, or by 0.04 × 10²¹ V/m² where it is small."]}, "run_times": {"this_property": ["r²SCAN single point with electric field gradients (8 atoms, 3,528 k-points): 10 s on 16 vCPUs (AMD EPYC).", "r²SCAN single point with electric field gradients (8 atoms, 1,734 k-points): 24 s on 4 vCPUs (AMD EPYC).", "r²SCAN single point (8 atoms, 768 k-points): 16 s on 4 vCPUs (AMD EPYC).", "Together these used 5.3 vCPU-minutes."]}}